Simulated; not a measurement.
{"formula": "Sr3Zn3Ga8", "space_group": "C2/m", "property": "plasma frequency and Fermi velocity", "method": {"name": "r²SCAN", "program": "The DFT code and BoltzTraP2 26.3.1", "known_error": "In our tests on 28 metals, its plasma frequencies missed the measured ones by 13% in the median and were mostly too high, most of all in the magnets Fe and FeSn, at 1.7 and 2.6 times the measured."}, "notes": ["BoltzTraP2 interpolated the bands from 11776 irreducible k-points. The sums over the Fermi surface are at 300 K, without spin–orbit coupling. The plasma frequency is Drude's, unscreened. All electrons are taken to have one mean free path λ, which isn't calculated. Correlations that make electrons heavier are left out."], "values": {"plasma_frequency_eV": 4.44, "rms_fermi_velocity_1e5_m_per_s": 6.65, "resistivity_times_mean_free_path_1e-16_ohm_m2": 17.9, "lowest_plasma_frequency_eV": 3.62, "highest_plasma_frequency_eV": 5.0, "resistivity_times_mean_free_path_along_best_axis_1e-16_ohm_m2": 14.3, "resistivity_times_mean_free_path_along_worst_axis_1e-16_ohm_m2": 23.4}, "structure": {"cell": {"a": 16.451, "b": 4.425, "c": 9.975, "beta": 127.22}, "sites": [["Sr", "2a", 0, 0, 0], ["Sr", "4i", 0.3079, 0, 0.3085], ["Zn", "2c", 0, 0, 0.5], ["Zn", "4i", 0.3405, 0, 0.7044], ["Ga", "4i", 0.1466, 0, 0.4208], ["Ga", "4i", 0.1503, 0, 0.8761], ["Ga", "4i", 0.3433, 0, 0.9715], ["Ga", "4i", 0.4984, 0, 0.7028]], "relaxed_in": "r²SCAN", "starting_structure": "a calculated one from the Alexandria database"}, "ground_state": {"method": "r²SCAN", "program": "dft", "energy_above_hull_meV_per_atom": 104, "magnetic_order": "none"}, "notes_on_the_results": {"notes": ["The plasma frequency is 5.00 eV along b, 4.60 at 2° from the normal to the bc plane and 3.62 at 2° from c, with a root mean square of 4.44. On their own k-mesh, these sums have 0.35 states per eV and atom at the Fermi level.", "The resistivity times λ is 14.3 × 10⁻¹⁶ Ω m² along b, 18.1 at 3° from the normal to the bc plane and 23.4 at 3° from c, with a harmonic mean of 17.9."]}, "run_times": {"this_property": ["r²SCAN single point with band energies, 17 runs (14 atoms, 160 k-points): from 9 s (bands at 85 k-points) to 2.5 min (bands at 2,118 k-points) on 16 vCPUs, summing to 22 min.", "BoltzTraP2, band interpolation and Boltzmann transport, 4 runs (14 atoms): from 5 s (6 bands, 85 irreducible k-points) to 19 s (7 bands, 1,412 irreducible k-points) on 4 vCPUs (AMD EPYC), summing to 40 s.", "BoltzTraP2, band interpolation and Boltzmann transport, 2 runs (14 atoms, 7 bands): 49 s (4,236 irreducible k-points) and 6.7 min (11,776 irreducible k-points) on 32 vCPUs.", "Together these used 9.9 vCPU-hours."]}}